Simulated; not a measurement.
{"material": "Zr₅Ge₃ on BeTe(001)", "family": "metallic compounds on III–V and II–VI semiconductors", "design": {"semiconductor": "BeTe", "face": "(001)", "contact": "Zr5Ge3"}, "name": "Zr₅Ge₃ on BeTe(001)", "semiconductor": "BeTe", "semiconductor_face": "(001)", "contact": "Zr5Ge3", "contact_structure": "Mn₅Si₃ type", "contact_space_group": "P6_3/mcm", "spin": "none, so any magnetic order is left out", "terminating_element": null, "segregated_element": null, "method": "Periodic cells of alternating semiconductor and contact, each with two interfaces and its own orientation of the contact, which takes the strain. The learned potential PET-MAD chose each cell's endings and arrangement. Our DFT code then relaxed all but the semiconductor's middle in r²SCAN (PAW, 480 eV). A barrier joins r²SCAN's Fermi level to the bulk's HSE06 band edges through the electrostatic potential in that middle, with spin–orbit coupling in the valence edge. It and the interface energy are means of the cell's two interfaces. The interface energy is against the bulk semiconductor and the strained contact, whose strain energy is the learned potential's, at the chemical potentials given, which are in the middle of any range that is left free, and against the pure element for any added atoms. That with no reservoir has each cell at the potentials that favour it least, of those that the two crystals allow. A relaxation has settled once its forces are under 0.12 eV/Å and the next step promises under 0.03 eV, or once they are under 0.35 eV/Å and two steps have gained under 0.03 eV.", "check_against_measurements": {"summary": "This method failed its comparison with measurements on such contacts. Against 47 published barriers of cleanly laid contacts on III–V crystals, nearly all pure metals and two on an antimony-covered face, it was 0.30 eV off (root mean square), and 0.19 eV too low on average. The difference between two contacts on one crystal was 0.22 eV off, which is worse than the 0.17 eV of predicting none, though the difference between two semiconductors under one metal did beat that. These compounds, the ordered alloys and interface energies are unchecked. So these values are this method's, and aren't known to be a real contact's.", "properties": {}}, "notes": ["every interface is clean and at 0 K; the search lets the outer 3 to 4 Å of each crystal mix, which for a reactive metal can take up most or all of the contact, as that may be only 11 Å thick", "the search is short and can miss the lowest arrangement, and the barriers have no image lowering or band bending", "the k-mesh is shifted to leave out the zone's centre, so states at a band's very edge aren't sampled; a negative barrier means that the Fermi level lies in the band, and its size is rough", "VASP supplied the band edges' small steps from the k-mesh to the true extrema, and the spin–orbit shift", "the comparison with measurements above has no II–VI crystal; in a separate one, electron barriers on ZnS, ZnTe and CdTe were nearly 0.4 eV too low"], "caution": "Some of these results are doubtful; see the notes after them.", "electron_barrier_eV": 1.55, "hole_barrier_eV": 0.86, "hse06_band_gap_eV": 2.41, "interface_energy_J_per_m2": 0.59, "interface_energy_with_no_reservoir_J_per_m2": 1.09, "values_are": "means over the cells", "cells_without_a_result": 0, "barrier_standard_error_eV": 0.23, "barrier_standard_error_is": "from the difference between a cell's two interfaces", "chemical_potentials_against_the_elements_eV": {"Be": -0.47, "Te": -0.47, "Zr": -0.71, "Ge": -1.18}, "cells": [{"contact_face": "(10-10)", "contact_strains_percent": [5.0, 0.8], "area_angstrom2": 96.1, "formula": "Be47Ge32Te54Zr57", "electron_barrier_eV": 1.63, "hole_barrier_eV": 0.78, "interface_energy_J_per_m2": 0.66, "rough_electron_barriers_at_the_semiconductors_upper_and_lower_faces_from_the_field_in_its_middle_eV": [1.18, 2.08], "k_mesh": [6, 2, 1], "largest_force_eV_per_angstrom": 0.096, "relaxation_settled": true, "thickest_mixed_layer_angstrom": 0.0, "contact_atoms": 89, "contact_atoms_over_3.6_angstrom_from_the_semiconductors": 72, "structure_from_the_learned_potential": {"lattice_angstrom": [[4.002, 4.002, 0.0], [-12.007, 12.007, 0.0], [-2.779, -0.829, 43.956]], "species": ["Zr", "Zr", "Zr", "Zr", "Ge", "Ge", "Ge", "Ge", "Ge", "Ge", "Ge", "Ge", "Zr", "Zr", "Zr", "Zr", "Zr", "Zr", "Zr", "Zr", "Te", "Te", "Te", "Te", "Te", "Te", "Be", "Be", "Be", "Be", "Be", "Te", "Te", "Te", "Te", "Te", "Te", "Be", "Be", "Be", "Be", "Be", "Be", "Te", "Te", "Te", "Te", "Te", "Te", "Be", "Be", "Be", "Be", "Be", "Be", "Te", "Te", "Te", "Te", "Te", "Te", "Be", "Be", "Be", "Be", "Be", "Be", "Te", "Te", "Te", "Te", "Te", "Te", "Be", "Be", "Be", "Be", "Be", "Be", "Te", "Te", "Te", "Te", "Te", "Te", "Be", "Be", "Be", "Be", "Be", "Be", "Te", "Te", "Te", "Te", "Te", "Te", "Be", "Be", "Be", "Be", "Be", "Be", "Te", "Te", "Te", "Te", "Te", "Te", "Be", "Be", "Be", "Be", "Be", "Be", "Te", "Te", "Te", "Te", "Te", "Te", "Zr", "Zr", "Zr", "Zr", "Zr", "Zr", "Zr", "Zr", "Zr", "Ge", "Ge", "Ge", "Ge", "Ge", "Ge", "Ge", "Ge", "Zr", "Zr", "Zr", "Zr", "Zr", "Zr", "Zr", "Zr", "Ge", "Ge", "Zr", "Zr", "Ge", "Ge", "Zr", "Zr", "Zr", "Zr", "Zr", "Zr", "Zr", "Zr", "Zr", "Zr", "Ge", "Ge", "Ge", "Ge", "Ge", "Ge", "Ge", "Ge", "Zr", "Zr", "Zr", "Zr", "Zr", "Zr", "Zr", "Zr", "Ge", "Ge", "Zr", "Zr", "Ge", "Ge", "Zr", "Zr", "Zr", "Zr", "Zr", "Zr"], "cartesian_positions_angstrom": [[0.023, 1.966, -16.227], [-5.963, 7.968, -16.216], [-3.969, 9.976, -16.204], [2.035, 3.956, -16.178], [-3.186, 7.037, -15.838], [-2.859, 2.76, -15.839], [-8.723, 8.914, -15.851], [-9.09, 13.158, -15.847], [-0.259, 4.062, -14.36], [-11.687, 11.866, -14.377], [-5.856, 5.724, -14.304], [-6.09, 10.213, -14.31], [-6.875, 13.061, -14.026], [-1.04, 6.847, -13.986], [-3.085, 4.855, -13.834], [-8.858, 11.09, -13.809], [-4.248, 8.176, -13.446], [-7.687, 7.778, -13.439], [-1.753, 1.662, -13.399], [1.79, 2.214, -13.39], [-8.156, 13.444, -11.543], [0.188, 6.425, -11.408], [-3.858, 6.196, -11.31], [-8.122, 9.74, -11.29], [-3.987, 9.977, -11.187], [0.057, 1.962, -11.184], [-5.929, 6.018, -9.886], [-1.915, 6.129, -9.868], [-6.057, 9.959, -9.881], [-6.047, 13.882, -9.778], [-1.904, 2.064, -9.782], [-10.071, 11.959, -8.602], [1.995, 3.998, -8.58], [-1.915, 4.119, -8.483], [-5.998, 7.984, -8.461], [-1.918, 8.068, -8.444], [-6.088, 11.902, -8.438], [3.973, 3.998, -7.158], [-8.157, 11.96, -7.096], [0.119, 4.043, -7.083], [-4.039, 11.986, -7.059], [-3.976, 8.019, -7.061], [-3.918, 4.039, -7.044], [-8.018, 9.978, -5.65], [-8.028, 13.991, -5.681], [-3.99, 6.029, -5.647], [-3.999, 9.999, -5.649], [0.01, 2.006, -5.676], [0.016, 6.034, -5.647], [-2.001, 10.006, -4.245], [-6.004, 10.006, -4.245], [2.001, 6.004, -4.245], [-2.001, 6.004, -4.245], [-6.004, 14.008, -4.245], [2.001, 2.001, -4.245], [-6.004, 8.005, -2.83], [-6.004, 12.007, -2.83], [-2.001, 4.002, -2.83], [-2.001, 8.005, -2.83], [-10.006, 12.007, -2.83], [2.001, 4.002, -2.83], [0.0, 8.005, -1.415], [-4.002, 8.005, -1.415], [4.002, 4.002, -1.415], [0.0, 4.002, -1.415], [-4.002, 12.007, -1.415], [-8.005, 12.007, -1.415], [-4.002, 6.004, 0.0], [-4.002, 10.006, 0.0], [0.0, 2.001, 0.0], [0.0, 6.004, 0.0], [-8.005, 10.006, 0.0], [-8.005, 14.008, 0.0], [2.001, 6.004, 1.415], [-2.001, 6.004, 1.415], [-6.004, 14.008, 1.415], [2.001, 2.001, 1.415], [-2.001, 10.006, 1.415], [-6.004, 10.006, 1.415], [-2.001, 4.002, 2.83], [-2.001, 8.005, 2.83], [-10.006, 12.007, 2.83], [2.001, 4.002, 2.83], [-6.004, 8.005, 2.83], [-6.004, 12.007, 2.83], [4.002, 4.002, 4.245], [0.0, 4.002, 4.245], [-4.002, 12.007, 4.245], [-8.005, 12.007, 4.245], [0.0, 8.005, 4.245], [-4.002, 8.005, 4.245], [0.047, 2.008, 5.647], [0.008, 6.028, 5.643], [-8.061, 9.99, 5.695], [-7.972, 14.015, 5.702], [-3.994, 5.997, 5.657], [-4.043, 9.982, 5.668], [-1.967, 2.082, 6.993], [-2.011, 9.933, 7.019], [-1.986, 6.032, 7.062], [-6.072, 9.957, 7.077], [2.039, 2.047, 7.085], [-6.018, 13.969, 7.211], [2.011, 4.115, 8.4], [-6.073, 7.895, 8.441], [-1.906, 4.039, 8.459], [-1.981, 7.999, 8.524], [-9.928, 12.084, 8.577], [-6.147, 11.888, 8.574], [-0.027, 0.275, 9.716], [-4.094, 11.601, 9.738], [-4.086, 7.872, 9.801], [-3.87, 3.981, 9.867], [0.111, 4.132, 9.874], [-9.867, 12.362, 11.122], [-3.9, 5.987, 11.218], [-7.878, 14.422, 11.227], [0.267, 2.188, 11.33], [0.287, 6.107, 11.388], [-4.582, 9.697, 11.406], [-8.26, 9.148, 11.582], [-6.988, 11.733, 11.624], [-9.973, 10.572, 13.443], [-9.567, 13.84, 13.475], [-3.457, 7.87, 13.524], [-4.096, 4.283, 13.525], [-0.804, 3.063, 13.989], [-4.624, 11.232, 13.993], [1.168, 5.114, 14.023], [-6.604, 9.228, 13.992], [-7.488, 12.031, 14.33], [-5.892, 6.349, 14.386], [-0.018, 0.298, 14.412], [-1.657, 5.861, 14.447], [-8.839, 9.373, 15.869], [1.353, 2.948, 15.911], [-2.952, 3.245, 15.931], [-4.534, 9.027, 15.921], [-1.766, 8.12, 16.277], [-7.742, 14.161, 16.252], [-9.742, 12.161, 16.25], [-3.775, 6.122, 16.286], [-1.044, 1.372, 16.89], [-6.968, 7.451, 16.862], [-6.433, 10.953, 16.828], [-0.535, 4.835, 16.902], [-11.441, 11.84, 18.572], [-5.458, 5.839, 18.59], [1.848, 2.533, 18.575], [-4.157, 8.549, 18.589], [-8.036, 12.46, 18.566], [-2.069, 6.435, 18.598], [-9.324, 9.754, 18.557], [-3.368, 3.719, 18.594], [-0.497, 4.88, 20.296], [-6.49, 10.888, 20.277], [-1.0, 1.39, 20.288], [-7.008, 7.39, 20.295], [-7.744, 14.146, 20.886], [-1.754, 8.136, 20.903], [-9.743, 12.144, 20.887], [-3.756, 6.135, 20.907], [1.427, 2.973, 21.231], [-4.582, 8.975, 21.243], [-2.917, 3.3, 21.244], [-8.914, 9.31, 21.225], [0.093, 0.302, 22.777], [-5.918, 6.304, 22.788], [-1.581, 5.969, 22.786], [-7.578, 11.978, 22.775], [1.256, 5.132, 23.121], [-4.749, 11.143, 23.12], [-0.744, 3.131, 23.116], [-6.748, 9.141, 23.118], [-4.004, 4.389, 23.732], [-10.0, 10.399, 23.722], [-9.499, 13.887, 23.724], [-3.497, 7.88, 23.736], [-2.436, 2.834, 25.435], [-8.431, 8.852, 25.434], [-1.164, 5.531, 25.444], [-7.134, 11.564, 25.437], [0.946, 3.441, 25.436], [-5.057, 9.438, 25.44], [-0.333, 0.736, 25.44], [-6.36, 6.72, 25.445], [-3.542, 7.832, 27.16], [-9.439, 13.928, 27.116], [-4.062, 4.351, 27.126], [-9.954, 10.45, 27.138]]}, "structure_relaxed_in_r2scan": {"lattice_angstrom": [[4.002, 4.002, 0.0], [-12.007, 12.007, 0.0], [-2.782, -0.833, 43.942]], "species": ["Zr", "Zr", "Zr", "Zr", "Ge", "Ge", "Ge", "Ge", "Ge", "Ge", "Ge", "Ge", "Zr", "Zr", "Zr", "Zr", "Zr", "Zr", "Zr", "Zr", "Te", "Te", "Te", "Te", "Te", "Te", "Be", "Be", "Be", "Be", "Be", "Te", "Te", "Te", "Te", "Te", "Te", "Be", "Be", "Be", "Be", "Be", "Be", "Te", "Te", "Te", "Te", "Te", "Te", "Be", "Be", "Be", "Be", "Be", "Be", "Te", "Te", "Te", "Te", "Te", "Te", "Be", "Be", "Be", "Be", "Be", "Be", "Te", "Te", "Te", "Te", "Te", "Te", "Be", "Be", "Be", "Be", "Be", "Be", "Te", "Te", "Te", "Te", "Te", "Te", "Be", "Be", "Be", "Be", "Be", "Be", "Te", "Te", "Te", "Te", "Te", "Te", "Be", "Be", "Be", "Be", "Be", "Be", "Te", "Te", "Te", "Te", "Te", "Te", "Be", "Be", "Be", "Be", "Be", "Be", "Te", "Te", "Te", "Te", "Te", "Te", "Zr", "Zr", "Zr", "Zr", "Zr", "Zr", "Zr", "Zr", "Zr", "Ge", "Ge", "Ge", "Ge", "Ge", "Ge", "Ge", "Ge", "Zr", "Zr", "Zr", "Zr", "Zr", "Zr", "Zr", "Zr", "Ge", "Ge", "Zr", "Zr", "Ge", "Ge", "Zr", "Zr", "Zr", "Zr", "Zr", "Zr", "Zr", "Zr", "Zr", "Zr", "Ge", "Ge", "Ge", "Ge", "Ge", "Ge", "Ge", "Ge", "Zr", "Zr", "Zr", "Zr", "Zr", "Zr", "Zr", "Zr", "Ge", "Ge", "Zr", "Zr", "Ge", "Ge", "Zr", "Zr", "Zr", "Zr", "Zr", "Zr"], "cartesian_positions_angstrom": [[0.023, 1.966, -16.223], [-5.963, 7.97, -16.215], [-3.964, 9.972, -16.19], [2.033, 3.961, -16.154], [-3.202, 7.049, -15.847], [-2.86, 2.756, -15.831], [-8.711, 8.895, -15.857], [-9.096, 13.184, -15.833], [-0.303, 4.061, -14.382], [-11.64, 11.87, -14.384], [-5.841, 5.697, -14.356], [-6.103, 10.246, -14.368], [-6.839, 13.068, -14.005], [-1.082, 6.871, -13.952], [-3.121, 4.839, -13.776], [-8.812, 11.111, -13.773], [-4.21, 8.181, -13.441], [-7.736, 7.775, -13.434], [-1.732, 1.708, -13.403], [1.766, 2.197, -13.387], [-8.218, 13.37, -11.546], [0.208, 6.42, -11.407], [-3.842, 6.236, -11.292], [-8.152, 9.685, -11.281], [-3.997, 9.976, -11.185], [0.046, 1.929, -11.189], [-5.933, 6.02, -9.868], [-1.885, 6.132, -9.863], [-6.071, 9.958, -9.867], [-6.086, 13.871, -9.785], [-1.896, 2.065, -9.75], [-10.082, 11.938, -8.579], [1.998, 4.007, -8.542], [-1.907, 4.122, -8.478], [-6.005, 7.987, -8.456], [-1.912, 8.068, -8.441], [-6.102, 11.9, -8.435], [3.97, 3.998, -7.134], [-8.158, 11.954, -7.088], [0.115, 4.044, -7.066], [-4.046, 11.984, -7.06], [-3.976, 8.018, -7.062], [-3.913, 4.043, -7.044], [-8.02, 9.976, -5.649], [-8.032, 13.99, -5.676], [-3.988, 6.031, -5.646], [-4.0, 9.999, -5.648], [0.011, 2.007, -5.668], [0.017, 6.038, -5.644], [-2.001, 10.006, -4.245], [-6.004, 10.006, -4.245], [2.001, 6.004, -4.245], [-2.001, 6.004, -4.245], [-6.004, 14.008, -4.245], [2.001, 2.001, -4.245], [-6.004, 8.005, -2.83], [-6.004, 12.007, -2.83], [-2.001, 4.002, -2.83], [-2.001, 8.005, -2.83], [-10.006, 12.007, -2.83], [2.001, 4.002, -2.83], [0.0, 8.005, -1.415], [-4.002, 8.005, -1.415], [4.002, 4.002, -1.415], [0.0, 4.002, -1.415], [-4.002, 12.007, -1.415], [-8.005, 12.007, -1.415], [-4.002, 6.004, 0.0], [-4.002, 10.006, 0.0], [0.0, 2.001, 0.0], [0.0, 6.004, 0.0], [-8.005, 10.006, 0.0], [-8.005, 14.008, 0.0], [2.001, 6.004, 1.415], [-2.001, 6.004, 1.415], [-6.004, 14.008, 1.415], [2.001, 2.001, 1.415], [-2.001, 10.006, 1.415], [-6.004, 10.006, 1.415], [-2.001, 4.002, 2.83], [-2.001, 8.005, 2.83], [-10.006, 12.007, 2.83], [2.001, 4.002, 2.83], [-6.004, 8.005, 2.83], [-6.004, 12.007, 2.83], [4.002, 4.002, 4.245], [0.0, 4.002, 4.245], [-4.002, 12.007, 4.245], [-8.005, 12.007, 4.245], [0.0, 8.005, 4.245], [-4.002, 8.005, 4.245], [0.048, 2.014, 5.648], [0.012, 6.031, 5.641], [-8.053, 9.994, 5.689], [-7.974, 14.016, 5.697], [-3.993, 5.996, 5.652], [-4.035, 9.985, 5.661], [-1.964, 2.097, 6.993], [-2.009, 9.937, 7.018], [-1.983, 6.036, 7.051], [-6.058, 9.963, 7.07], [2.04, 2.051, 7.088], [-6.015, 13.964, 7.196], [2.01, 4.138, 8.395], [-6.054, 7.898, 8.431], [-1.898, 4.058, 8.46], [-1.987, 7.997, 8.511], [-9.938, 12.085, 8.576], [-6.121, 11.89, 8.565], [-0.035, 0.294, 9.713], [-4.069, 11.634, 9.74], [-4.079, 7.892, 9.816], [-3.878, 4.004, 9.829], [0.123, 4.165, 9.876], [-9.974, 12.314, 11.146], [-4.018, 5.972, 11.207], [-7.877, 14.448, 11.233], [0.286, 2.218, 11.327], [0.271, 6.161, 11.378], [-4.554, 9.716, 11.412], [-8.26, 9.167, 11.581], [-7.021, 11.758, 11.664], [-9.966, 10.555, 13.446], [-9.524, 13.794, 13.491], [-3.511, 7.846, 13.53], [-4.029, 4.322, 13.54], [-0.81, 3.046, 13.95], [-4.637, 11.226, 13.984], [1.176, 5.104, 13.993], [-6.62, 9.246, 13.997], [-7.475, 12.005, 14.37], [-5.916, 6.355, 14.451], [-0.008, 0.279, 14.43], [-1.655, 5.821, 14.476], [-8.863, 9.384, 15.874], [1.356, 2.934, 15.902], [-2.941, 3.25, 15.938], [-4.536, 9.004, 15.921], [-1.76, 8.104, 16.272], [-7.747, 14.158, 16.267], [-9.742, 12.16, 16.285], [-3.776, 6.118, 16.288], [-1.07, 1.386, 16.888], [-7.0, 7.458, 16.903], [-6.414, 10.905, 16.861], [-0.499, 4.804, 16.899], [-11.471, 11.849, 18.58], [-5.462, 5.834, 18.588], [1.836, 2.544, 18.571], [-4.164, 8.553, 18.587], [-8.015, 12.442, 18.573], [-2.054, 6.406, 18.594], [-9.308, 9.748, 18.566], [-3.353, 3.701, 18.595], [-0.476, 4.852, 20.315], [-6.46, 10.871, 20.297], [-1.024, 1.41, 20.304], [-7.019, 7.408, 20.304], [-7.742, 14.145, 20.871], [-1.754, 8.131, 20.89], [-9.739, 12.14, 20.865], [-3.756, 6.13, 20.889], [1.438, 2.952, 21.259], [-4.569, 8.956, 21.263], [-2.934, 3.304, 21.27], [-8.921, 9.319, 21.248], [0.084, 0.31, 22.754], [-5.933, 6.312, 22.76], [-1.573, 5.953, 22.765], [-7.563, 11.967, 22.748], [1.257, 5.129, 23.141], [-4.746, 11.143, 23.134], [-0.747, 3.13, 23.142], [-6.747, 9.142, 23.128], [-4.032, 4.404, 23.72], [-10.014, 10.424, 23.707], [-9.47, 13.865, 23.714], [-3.475, 7.855, 23.718], [-2.462, 2.843, 25.438], [-8.443, 8.864, 25.433], [-1.176, 5.543, 25.446], [-7.136, 11.579, 25.423], [0.963, 3.42, 25.438], [-5.05, 9.414, 25.435], [-0.324, 0.721, 25.433], [-6.35, 6.707, 25.435], [-3.505, 7.804, 27.128], [-9.408, 13.895, 27.108], [-4.09, 4.379, 27.12], [-9.996, 10.478, 27.112]]}}, {"contact_face": "(10-10)", "contact_strains_percent": [6.9, -1.0], "area_angstrom2": 96.1, "formula": "Be48Ge32Te54Zr58", "electron_barrier_eV": 1.47, "hole_barrier_eV": 0.94, "interface_energy_J_per_m2": 0.53, "rough_electron_barriers_at_the_semiconductors_upper_and_lower_faces_from_the_field_in_its_middle_eV": [1.4, 1.53], "k_mesh": [4, 2, 1], "largest_force_eV_per_angstrom": 0.089, "relaxation_settled": true, "thickest_mixed_layer_angstrom": 1.1, "contact_atoms": 90, "contact_atoms_over_3.6_angstrom_from_the_semiconductors": 69, "structure_from_the_learned_potential": {"lattice_angstrom": [[8.005, 0.0, 0.0], [0.0, 12.007, 0.0], [-0.026, -5.377, 44.313]], "species": ["Zr", "Zr", "Zr", "Zr", "Ge", "Ge", "Ge", "Ge", "Ge", "Ge", "Ge", "Ge", "Zr", "Zr", "Zr", "Zr", "Zr", "Zr", "Zr", "Zr", "Be", "Zr", "Te", "Te", "Te", "Te", "Te", "Te", "Be", "Be", "Be", "Be", "Be", "Te", "Te", "Te", "Te", "Te", "Te", "Be", "Be", "Be", "Be", "Be", "Be", "Te", "Te", "Te", "Te", "Te", "Te", "Be", "Be", "Be", "Be", "Be", "Be", "Te", "Te", "Te", "Te", "Te", "Te", "Be", "Be", "Be", "Be", "Be", "Be", "Te", "Te", "Te", "Te", "Te", "Te", "Be", "Be", "Be", "Be", "Be", "Be", "Te", "Te", "Te", "Te", "Te", "Te", "Be", "Be", "Be", "Be", "Be", "Be", "Te", "Te", "Te", "Te", "Te", "Te", "Be", "Be", "Be", "Be", "Be", "Be", "Te", "Te", "Te", "Te", "Te", "Te", "Be", "Be", "Be", "Be", "Be", "Te", "Te", "Te", "Zr", "Te", "Te", "Te", "Be", "Zr", "Zr", "Zr", "Zr", "Zr", "Zr", "Zr", "Zr", "Ge", "Ge", "Ge", "Ge", "Ge", "Ge", "Ge", "Ge", "Zr", "Zr", "Zr", "Zr", "Zr", "Zr", "Zr", "Zr", "Ge", "Ge", "Zr", "Zr", "Zr", "Zr", "Ge", "Ge", "Zr", "Zr", "Zr", "Zr", "Zr", "Zr", "Zr", "Zr", "Ge", "Ge", "Ge", "Ge", "Ge", "Ge", "Ge", "Ge", "Zr", "Zr", "Zr", "Zr", "Zr", "Zr", "Zr", "Zr", "Ge", "Ge", "Zr", "Zr", "Zr", "Zr", "Ge", "Ge", "Zr", "Zr", "Zr", "Zr"], "cartesian_positions_angstrom": [[7.966, 7.544, -16.413], [7.976, 4.547, -16.405], [7.95, 10.529, -16.328], [7.944, 1.562, -16.303], [2.454, 6.033, -16.058], [2.361, 0.053, -15.99], [5.502, 9.05, -15.982], [5.518, 3.068, -15.958], [6.323, 6.047, -14.605], [6.352, 0.012, -14.435], [1.486, 9.03, -14.43], [1.501, 3.066, -14.425], [3.926, 10.578, -14.163], [3.947, 1.522, -14.161], [3.92, 4.51, -14.057], [3.919, 7.599, -14.06], [1.065, 6.082, -13.725], [0.905, 0.02, -13.518], [6.865, 8.67, -13.494], [6.906, 3.462, -13.443], [5.57, 6.168, -12.471], [5.975, 0.021, -11.75], [3.244, 6.033, -11.683], [4.133, 9.747, -11.414], [4.155, 2.322, -11.404], [0.162, 1.959, -11.305], [0.138, 10.054, -11.305], [7.58, 5.859, -11.313], [2.119, 9.957, -9.865], [2.136, 2.07, -9.857], [6.078, 9.89, -9.809], [6.096, 2.139, -9.804], [1.692, 6.005, -9.78], [2.078, 0.006, -8.557], [5.99, 0.006, -8.55], [6.008, 7.921, -8.527], [6.009, 4.082, -8.491], [1.967, 8.006, -8.462], [1.982, 4.011, -8.448], [0.037, 0.005, -7.109], [4.062, 8.002, -7.095], [4.064, 4.001, -7.072], [7.919, 8.028, -7.064], [7.931, 3.988, -7.052], [4.002, 0.0, -7.049], [4.0, 1.997, -5.663], [4.007, 6.006, -5.663], [4.001, 10.002, -5.671], [0.004, 1.982, -5.67], [0.0, 6.008, -5.654], [0.001, 10.029, -5.675], [6.004, 10.006, -4.245], [6.004, 2.001, -4.245], [6.004, 6.004, -4.245], [2.001, 10.006, -4.245], [2.001, 2.001, -4.245], [2.001, 6.004, -4.245], [6.004, 12.007, -2.83], [6.004, 4.002, -2.83], [6.004, 8.005, -2.83], [2.001, 12.007, -2.83], [2.001, 4.002, -2.83], [2.001, 8.005, -2.83], [0.0, 8.005, -1.415], [0.0, 0.0, -1.415], [0.0, 4.002, -1.415], [4.002, 8.005, -1.415], [4.002, 0.0, -1.415], [4.002, 4.002, -1.415], [0.0, 10.006, 0.0], [0.0, 2.001, 0.0], [0.0, 6.004, 0.0], [4.002, 10.006, 0.0], [4.002, 2.001, 0.0], [4.002, 6.004, 0.0], [2.001, 6.004, 1.415], [2.001, 10.006, 1.415], [2.001, 2.001, 1.415], [6.004, 6.004, 1.415], [6.004, 10.006, 1.415], [6.004, 2.001, 1.415], [2.001, 8.005, 2.83], [2.001, 12.007, 2.83], [2.001, 4.002, 2.83], [6.004, 8.005, 2.83], [6.004, 12.007, 2.83], [6.004, 4.002, 2.83], [4.002, 4.002, 4.245], [4.002, 8.005, 4.245], [4.002, 0.0, 4.245], [8.005, 4.002, 4.245], [8.005, 8.005, 4.245], [8.005, 0.0, 4.245], [4.056, 5.989, 5.705], [3.953, 10.001, 5.651], [4.021, 2.005, 5.693], [0.016, 6.005, 5.674], [-0.045, 10.005, 5.64], [8.002, 2.009, 5.643], [5.95, 10.016, 7.022], [1.935, 10.012, 7.033], [1.975, 2.014, 7.046], [2.023, 6.016, 7.059], [6.054, 2.061, 7.109], [6.072, 5.918, 7.165], [5.956, -0.003, 8.434], [2.019, 4.007, 8.457], [1.882, 11.999, 8.457], [6.023, 8.031, 8.477], [1.996, 8.037, 8.48], [6.23, 3.947, 8.69], [4.076, 3.966, 9.724], [3.884, 0.037, 9.779], [4.02, 8.193, 9.85], [0.006, 8.095, 9.889], [7.926, 11.77, 9.898], [3.734, 6.017, 11.095], [3.411, 2.133, 11.227], [4.43, 10.243, 11.238], [0.697, 3.687, 11.171], [0.549, 9.835, 11.51], [7.402, 6.301, 11.542], [7.218, 1.268, 11.671], [1.747, 6.024, 12.422], [4.911, 0.481, 13.45], [2.816, 9.686, 13.571], [2.908, 3.838, 13.581], [5.08, 6.646, 13.618], [7.928, 8.169, 13.995], [7.896, 11.192, 14.017], [0.013, 5.145, 14.182], [0.017, 2.22, 14.241], [2.343, 0.527, 14.462], [5.562, 3.761, 14.482], [5.532, 9.62, 14.477], [2.387, 6.776, 14.504], [6.364, 0.624, 15.936], [1.447, 9.696, 15.98], [6.43, 6.722, 16.022], [1.546, 3.71, 16.055], [3.947, 2.154, 16.257], [3.946, 11.144, 16.358], [3.986, 5.189, 16.392], [3.954, 8.186, 16.395], [0.929, 0.612, 16.966], [0.959, 6.697, 17.001], [6.929, 9.656, 16.984], [6.969, 3.692, 17.011], [3.084, 0.695, 18.664], [3.092, 6.675, 18.712], [5.927, 0.675, 18.668], [5.941, 6.685, 18.707], [1.951, 9.674, 18.682], [1.979, 3.654, 18.724], [4.803, 9.677, 18.706], [4.81, 3.625, 18.679], [0.952, 0.68, 20.413], [0.945, 6.654, 20.436], [6.938, 9.678, 20.44], [6.942, 3.656, 20.43], [3.943, 11.179, 20.992], [3.95, 5.165, 21.004], [3.945, 2.168, 21.004], [3.948, 8.174, 21.018], [1.514, 9.665, 21.399], [1.51, 3.684, 21.418], [6.388, 0.661, 21.383], [6.378, 6.671, 21.416], [2.374, 0.669, 22.885], [2.383, 6.664, 22.913], [5.509, 9.684, 22.915], [5.512, 3.67, 22.909], [7.947, 2.174, 23.296], [7.946, 8.17, 23.31], [-0.05, 11.166, 23.298], [-0.062, 5.179, 23.318], [4.947, 0.664, 23.86], [4.95, 6.671, 23.895], [2.936, 9.661, 23.888], [2.942, 3.688, 23.896], [7.089, 0.662, 25.583], [7.073, 6.685, 25.653], [1.93, 0.665, 25.584], [1.914, 6.68, 25.62], [5.957, 9.67, 25.628], [5.955, 3.669, 25.619], [0.8, 9.634, 25.624], [0.796, 3.698, 25.616], [4.929, 0.668, 27.261], [4.919, 6.662, 27.367], [2.917, 9.698, 27.365], [2.907, 3.637, 27.357]]}, "structure_relaxed_in_r2scan": {"lattice_angstrom": [[8.005, 0.0, 0.0], [0.0, 12.007, 0.0], [-0.047, -5.373, 44.337]], "species": ["Zr", "Zr", "Zr", "Zr", "Ge", "Ge", "Ge", "Ge", "Ge", "Ge", "Ge", "Ge", "Zr", "Zr", "Zr", "Zr", "Zr", "Zr", "Zr", "Zr", "Be", "Zr", "Te", "Te", "Te", "Te", "Te", "Te", "Be", "Be", "Be", "Be", "Be", "Te", "Te", "Te", "Te", "Te", "Te", "Be", "Be", "Be", "Be", "Be", "Be", "Te", "Te", "Te", "Te", "Te", "Te", "Be", "Be", "Be", "Be", "Be", "Be", "Te", "Te", "Te", "Te", "Te", "Te", "Be", "Be", "Be", "Be", "Be", "Be", "Te", "Te", "Te", "Te", "Te", "Te", "Be", "Be", "Be", "Be", "Be", "Be", "Te", "Te", "Te", "Te", "Te", "Te", "Be", "Be", "Be", "Be", "Be", "Be", "Te", "Te", "Te", "Te", "Te", "Te", "Be", "Be", "Be", "Be", "Be", "Be", "Te", "Te", "Te", "Te", "Te", "Te", "Be", "Be", "Be", "Be", "Be", "Te", "Te", "Te", "Zr", "Te", "Te", "Te", "Be", "Zr", "Zr", "Zr", "Zr", "Zr", "Zr", "Zr", "Zr", "Ge", "Ge", "Ge", "Ge", "Ge", "Ge", "Ge", "Ge", "Zr", "Zr", "Zr", "Zr", "Zr", "Zr", "Zr", "Zr", "Ge", "Ge", "Zr", "Zr", "Zr", "Zr", "Ge", "Ge", "Zr", "Zr", "Zr", "Zr", "Zr", "Zr", "Zr", "Zr", "Ge", "Ge", "Ge", "Ge", "Ge", "Ge", "Ge", "Ge", "Zr", "Zr", "Zr", "Zr", "Zr", "Zr", "Zr", "Zr", "Ge", "Ge", "Zr", "Zr", "Zr", "Zr", "Ge", "Ge", "Zr", "Zr", "Zr", "Zr"], "cartesian_positions_angstrom": [[7.997, 7.542, -16.44], [8.001, 4.543, -16.439], [7.984, 10.534, -16.343], [7.975, 1.549, -16.332], [2.48, 6.039, -16.097], [2.402, 0.049, -16.005], [5.552, 9.028, -16.009], [5.561, 3.071, -15.997], [6.378, 6.045, -14.628], [6.42, 0.018, -14.453], [1.513, 9.008, -14.431], [1.518, 3.076, -14.428], [4.016, 10.57, -14.191], [4.034, 1.511, -14.191], [3.962, 4.5, -14.068], [3.958, 7.586, -14.068], [1.109, 6.053, -13.734], [0.935, 0.026, -13.484], [6.93, 8.644, -13.512], [6.962, 3.476, -13.482], [5.632, 6.083, -12.505], [5.889, 0.021, -11.792], [3.302, 6.032, -11.698], [4.07, 9.761, -11.424], [4.077, 2.296, -11.416], [0.094, 1.967, -11.274], [0.089, 10.065, -11.274], [7.637, 5.957, -11.3], [2.089, 9.97, -9.866], [2.094, 2.056, -9.865], [6.028, 9.93, -9.799], [6.03, 2.097, -9.793], [1.685, 6.009, -9.806], [2.064, 0.008, -8.523], [5.974, 0.008, -8.508], [5.99, 7.95, -8.517], [5.991, 4.067, -8.501], [1.961, 8.002, -8.464], [1.966, 4.019, -8.459], [0.032, 0.004, -7.096], [4.047, 8.008, -7.092], [4.046, 4.003, -7.083], [7.919, 8.028, -7.07], [7.924, 3.987, -7.064], [3.996, 0.004, -7.035], [3.996, 2.008, -5.655], [4.005, 6.007, -5.664], [3.996, 10.002, -5.658], [0.001, 1.989, -5.664], [-0.006, 6.008, -5.658], [-0.0, 10.024, -5.666], [6.004, 10.006, -4.245], [6.004, 2.001, -4.245], [6.004, 6.004, -4.245], [2.001, 10.006, -4.245], [2.001, 2.001, -4.245], [2.001, 6.004, -4.245], [6.004, 12.007, -2.83], [6.004, 4.002, -2.83], [6.004, 8.005, -2.83], [2.001, 12.007, -2.83], [2.001, 4.002, -2.83], [2.001, 8.005, -2.83], [0.0, 8.005, -1.415], [0.0, 0.0, -1.415], [0.0, 4.002, -1.415], [4.002, 8.005, -1.415], [4.002, 0.0, -1.415], [4.002, 4.002, -1.415], [0.0, 10.006, 0.0], [0.0, 2.001, 0.0], [0.0, 6.004, 0.0], [4.002, 10.006, 0.0], [4.002, 2.001, 0.0], [4.002, 6.004, 0.0], [2.001, 6.004, 1.415], [2.001, 10.006, 1.415], [2.001, 2.001, 1.415], [6.004, 6.004, 1.415], [6.004, 10.006, 1.415], [6.004, 2.001, 1.415], [2.001, 8.005, 2.83], [2.001, 12.007, 2.83], [2.001, 4.002, 2.83], [6.004, 8.005, 2.83], [6.004, 12.007, 2.83], [6.004, 4.002, 2.83], [4.002, 4.002, 4.245], [4.002, 8.005, 4.245], [4.002, 0.0, 4.245], [8.005, 4.002, 4.245], [8.005, 8.005, 4.245], [8.005, 0.0, 4.245], [4.035, 5.998, 5.687], [3.967, 10.001, 5.652], [4.002, 2.001, 5.676], [0.009, 6.007, 5.664], [-0.031, 10.005, 5.638], [7.996, 2.009, 5.637], [5.968, 10.011, 7.035], [1.948, 10.009, 7.042], [1.969, 2.036, 7.054], [2.014, 5.995, 7.064], [6.027, 2.058, 7.088], [6.047, 5.924, 7.138], [5.968, -0.002, 8.439], [1.959, 4.014, 8.479], [1.895, 12.008, 8.449], [6.04, 8.03, 8.483], [2.006, 8.026, 8.483], [6.151, 3.956, 8.607], [4.04, 3.946, 9.69], [3.891, 0.017, 9.78], [4.036, 8.164, 9.857], [0.03, 8.082, 9.911], [7.949, 11.797, 9.904], [3.785, 6.003, 11.112], [3.466, 2.101, 11.215], [4.441, 10.214, 11.232], [0.792, 3.593, 11.369], [0.602, 9.865, 11.515], [7.488, 6.298, 11.566], [7.19, 1.225, 11.727], [1.819, 5.993, 12.452], [4.937, 0.454, 13.486], [2.8, 9.738, 13.594], [2.902, 3.71, 13.623], [5.112, 6.746, 13.609], [7.944, 8.189, 13.975], [7.888, 11.204, 14.037], [0.017, 5.154, 14.204], [0.041, 2.249, 14.241], [2.366, 0.606, 14.433], [5.575, 3.734, 14.491], [5.517, 9.631, 14.455], [2.417, 6.762, 14.507], [6.362, 0.676, 15.975], [1.458, 9.689, 16.011], [6.418, 6.723, 16.047], [1.534, 3.735, 16.094], [3.941, 2.171, 16.321], [3.947, 11.157, 16.374], [3.988, 5.189, 16.395], [3.944, 8.181, 16.401], [0.944, 0.59, 16.95], [0.979, 6.74, 16.96], [6.914, 9.664, 16.949], [6.962, 3.695, 17.022], [3.053, 0.691, 18.68], [3.061, 6.67, 18.717], [5.87, 0.645, 18.682], [5.883, 6.692, 18.716], [2.0, 9.664, 18.691], [2.027, 3.673, 18.736], [4.831, 9.678, 18.706], [4.835, 3.65, 18.703], [0.966, 0.688, 20.452], [0.961, 6.641, 20.469], [6.926, 9.683, 20.466], [6.922, 3.652, 20.477], [3.945, 11.176, 20.99], [3.945, 5.169, 21.014], [3.942, 2.169, 21.01], [3.946, 8.173, 21.012], [1.5, 9.674, 21.392], [1.496, 3.677, 21.411], [6.394, 0.668, 21.385], [6.386, 6.667, 21.411], [2.383, 0.66, 22.909], [2.388, 6.671, 22.936], [5.5, 9.68, 22.929], [5.499, 3.671, 22.938], [7.948, 2.173, 23.316], [7.943, 8.168, 23.319], [-0.056, 11.164, 23.317], [-0.062, 5.18, 23.328], [4.965, 0.674, 23.842], [4.968, 6.663, 23.873], [2.919, 9.656, 23.853], [2.918, 3.693, 23.858], [7.061, 0.667, 25.595], [7.053, 6.683, 25.656], [1.873, 0.673, 25.592], [1.863, 6.671, 25.638], [6.008, 9.69, 25.633], [6.005, 3.652, 25.632], [0.834, 9.636, 25.627], [0.83, 3.699, 25.626], [4.97, 0.672, 27.319], [4.95, 6.676, 27.407], [2.916, 9.707, 27.394], [2.91, 3.635, 27.39]]}}], "notes_on_the_results": {"notes": ["in cells 1 and 2 the two interfaces together are rich in the semiconductor's anions, as the search could choose among a face's endings and add atoms; a real contact with fewer to draw on could have another barrier", "the search could add or remove atoms at the chemical potentials given, as if from a reservoir, and the interface energy includes what that gained; had the two crystals been their only source, with pure elements left over, the same cells would give 1.09 J/m², or less if those elements reacted in turn"]}, "run_times": ["structure search with the learned potential PET-MAD, 2 runs (190 to 192 atoms): 829 to 863 s each on 16 vCPUs (AMD EPYC).", "r²SCAN relaxation in our DFT code, 2 runs (190 to 192 atoms): 115 to 397 s each on 60 vCPUs (AMD EPYC).", "r²SCAN single point in our DFT code (190 atoms): 421 s on 60 vCPUs (AMD EPYC).", "r²SCAN single point in our DFT code (192 atoms): 225 s on 60 vCPUs (AMD EPYC)."]}